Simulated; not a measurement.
{"formula": "PdSn2", "space_group": "I4_1/acd", "property": "relaxed structure and ground state", "method": {"name": "vdW-DF3-opt2", "program": "VASP 6.6.1", "in_general": "The crystal is relaxed with density functional theory in VASP, a plane-wave PAW code, using vdW-DF3-opt2, a nonlocal van der Waals functional, with spin. DFT starts from a learned potential's guess (PET-MAD or PET-OMat) where that lies near the starting structure, and from the starting structure too where the guess goes far. A few collinear magnetic orders are tried wherever a moment survives, and the relaxation keeps the starting symmetry unless such an order lowers it. All this is at 0 K, for perfectly ordered crystals, without zero-point energy, spin–orbit coupling or a Hubbard U. VASP gives the energies, forces and stresses, and our own optimiser moves the atoms and the cell, with the stress corrected for the finite cutoff."}, "structure": {"origin_choice": 2, "cell": {"a": 6.546, "c": 24.666}, "sites": [["Pd", "16d", 0, 0.25, 0.317], ["Sn", "16e", 0.2477, 0, 0.25], ["Sn", "16f", 0.1581, 0.4081, 0.125]], "relaxed_in": "vdW-DF3-opt2", "starting_structure": "a measured one from the Crystallography Open Database", "before_relaxation": {"space_group": "I4_1/acd", "origin_choice": 2, "cell": {"a": 6.491, "c": 24.353}, "sites": [["Pd", "16d", 0, 0.25, 0.3167], ["Sn", "16e", 0.2474, 0, 0.25], ["Sn", "16f", 0.1578, 0.4078, 0.125]]}}, "values": {"volume_Å3_per_atom": 22.02, "density_g_per_cm3": 8.64, "formation_energy_eV_per_atom": -0.389, "band_gap_eV": 0.0, "magnetic_order": "none"}, "measured": ["Measured at an unlisted temperature: a = 6.491 Å and c = 24.353 Å (Solid State Sciences 6, 147, 2004; COD 1536200). The relaxed volume is 3.0% larger. In the measured cell, the relaxed fractional coordinates put every atom within 0.01 Å of its measured place."], "notes_on_the_results": {"notes": ["Relaxed PdSn₂: space group I4_1/acd, 24 atoms in the primitive cell, 22.02 Å³ per atom, 8.64 g/cm³", "Neighbours: Pd has 8 Sn (2 at 2.84 and 6 at 2.85 Å) and 1 Pd at 2.86 Å. Sn1 has 4 Pd (2 at 2.84 and 2 at 2.85 Å) and 6 Sn (2 at 3.20 and 4 at 3.27 Å). Sn2 has 4 Pd at 2.85 Å and 3 Sn (1 at 2.93 and 2 at 3.20 Å).", "Formation energy: −0.389 eV per atom, from fcc Pd (space group Fm-3m, ferromagnetic in vdW-DF3-opt2, unlike the real metal) and white Sn (space group I4_1/amd; vdW-DF3-opt2 puts this form 13 meV per atom lower than grey Sn).", "Magnetism: no moments. No lower state came from starting with parallel spins.", "Band gap (vdW-DF3-opt2): none, so it is a metal. The density of states at the Fermi level, averaged over about 0.1 eV, is 0.39 per eV per atom."]}, "run_times": {"this_calculation": ["The learned potential PET-MAD, first guess at the structure, which DFT may not use (24 atoms): 11 s on 4 vCPUs (AMD EPYC).", "VASP, vdW-DF3-opt2 single point, 4 runs (24 atoms): from 2.2 min (9 k-points, spin-polarised, light settings) to 6.2 min (100 k-points) on 32 vCPUs (Intel Xeon), summing to 17 min.", "The learned potential PET-OMat, finite-difference Hessian to precondition DFT's relaxation (24 atoms): 7 s on 4 vCPUs (Intel Xeon).", "VASP, vdW-DF3-opt2 relaxation (24 atoms, 75 k-points, 4 steps): 14 min on 32 vCPUs (Intel Xeon).", "VASP, vdW-DF3-opt2 single point with band energies (24 atoms, 100 k-points, bands at 49 k-points): 18 min on 32 vCPUs (Intel Xeon).", "Together these used 27 vCPU-hours."]}}